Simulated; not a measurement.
{"formula": "C12H28Cl2CuN4O10", "space_group": "P-1", "property": "effective masses", "method": {"name": "r²SCAN+rVV10 without spin–orbit coupling or phonons, as the bare bands' conductivity masses, averaged over each edge's carriers at 300 K", "program": "The DFT code and BoltzTraP2 26.3.1"}, "notes": ["A carrier's mass is the harmonic mean over directions.", "The distance to the next band is the least at one k-point, among the states within 0.1 eV of the edge.", "A density-of-states mass is that of one band with both spins which would hold as many carriers.", "The moments are held in their order, which a real crystal may have lost at 300 K. Another order, even of nearly the same energy, can halve or double a heavy mass.", "Values are capped at 50 mₑ. A heavier mass is only rough, and the interpolation's noise can make it far too light.", "Coordinates of k are in the reciprocal axes of the conventional cell.", "The remaining notes are on the crystal's structure and ground state.", "Without a U, the gap in r²SCAN+rVV10 of a compound with moments on an open d shell can be several times too narrow.", "r²SCAN+rVV10 can choose the wrong magnetic order, or give one to a crystal that really has none."], "caution": "Some of these results are doubtful; see the notes after them.", "values": {"electron_mass_mₑ": "over 50", "electron_masses_by_direction_mₑ": {"at 10° from [1−11]": "over 50", "at 22° from the normal to the ac plane": "over 50", "at 20° from [10−1]": "over 50"}, "electron_density_of_states_mass_mₑ": 17, "effective_density_of_conduction_states_at_300_K_per_cm3": 1.8e+21, "conduction_bottom_at": "zone-boundary point k = (0.5, 0, 0)", "distance_to_the_next_conduction_band_of_its_spin_eV": 2.85, "distance_to_the_conduction_bottom_of_the_other_spin_eV": 2.83, "hole_mass_mₑ": "over 50", "hole_masses_by_direction_mₑ": {"at 18° from [111]": "over 50", "at 11° from [11−1]": "over 50", "at 6° from [1−10]": "over 50"}, "hole_density_of_states_mass_mₑ": 16, "effective_density_of_valence_states_at_300_K_per_cm3": 1.7e+21, "valence_top_at": "zone-boundary point k = (0, 0.5, −0.5)", "distance_to_the_next_valence_band_of_its_spin_eV": 1.04, "distance_to_the_valence_top_of_the_other_spin_eV": 0.91}, "structure": {"cell": {"a": 6.894, "b": 8, "c": 9.438, "alpha": 105.42, "beta": 107.68, "gamma": 99.82}, "sites": [["N", "2i", 0.0562, 0.957, 0.2095], ["N", "2i", 0.2436, 0.2257, 0.1012], ["H", "2i", 0.018, 0.3026, 0.4924], ["H", "2i", 0.0613, 0.4898, 0.1765], ["H", "2i", 0.0783, 0.126, 0.7964], ["H", "2i", 0.1659, 0.885, 0.2188], ["H", "2i", 0.1539, 0.535, 0.3827], ["H", "2i", 0.1641, 0.8103, 0.867], ["H", "2i", 0.1763, 0.0532, 0.4577], ["H", "2i", 0.1827, 0.8966, 0.6378], ["H", "2i", 0.2349, 0.3039, 0.0312], ["H", "2i", 0.2773, 0.5508, 0.7921], ["H", "2i", 0.3764, 0.1833, 0.1043], ["H", "2i", 0.3924, 0.3411, 0.4984], ["H", "2i", 0.4249, 0.4556, 0.2954], ["H", "2i", 0.4532, 0.1783, 0.3658], ["Cu", "1a", 0, 0, 0], ["C", "2i", 0.0406, 0.7998, 0.6253], ["C", "2i", 0.096, 0.7077, 0.7475], ["C", "2i", 0.1001, 0.4277, 0.268], ["C", "2i", 0.1334, 0.1094, 0.3623], ["C", "2i", 0.2836, 0.3464, 0.2632], ["C", "2i", 0.33, 0.2443, 0.3786], ["O", "2i", 0.254, 0.6224, 0.7234], ["O", "2i", 0.3238, 0.5966, 0.0481], ["O", "2i", 0.3159, 0.286, 0.7799], ["O", "2i", 0.4181, 0.8078, 0.3039], ["O", "2i", 0.503, 0.9011, 0.1068], ["Cl", "2i", 0.4813, 0.755, 0.1693]], "relaxed_in": "r²SCAN+rVV10", "starting_structure": "a measured one from the Crystallography Open Database"}, "ground_state": {"method": "r²SCAN+rVV10", "program": "dft", "energy_above_hull_meV_per_atom": 443, "magnetic_order": "ferromagnetic", "kind_of_order_is_decided_in_this_method": false}, "notes_on_the_results": {"notes": ["Electrons, whose edge lies at the zone-boundary point k = (0.5, 0, 0): 1000 mₑ at 10° from [1−11], 1800 at 22° from the normal to the ac plane and 9800 at 20° from [10−1], with a harmonic mean of 1800. Their density-of-states mass, that of one band with both spins which would hold as many carriers as all their valleys do, is 17.4 mₑ. At the edge's own wavevector, the next band of its spin lies 3.49 eV higher. Among the states within 0.1 eV of the edge, that vertical distance falls to about 2.85 eV. The other spin's edge lies about 2.83 eV higher.", "Holes, whose edge lies at the zone-boundary point k = (0, 0.5, −0.5): 220 mₑ at 18° from [111], 650 at 11° from [11−1] and 940 at 6° from [1−10], with a harmonic mean of 430. Their density-of-states mass, that of one band with both spins which would hold as many carriers as all their valleys do, is 16.4 mₑ. At the edge's own wavevector, the next band of its spin lies 1.21 eV lower. Among the states within 0.1 eV of the edge, that vertical distance falls to about 1.04 eV. The other spin's edge lies about 0.91 eV lower.", "HSE06 puts the conduction bottom at zone-boundary point k = (0, 0, 0.5), so the electrons' masses may differ from these.", "HSE06 puts the valence top at Γ, so the holes' masses may differ from these.", "The gap of these bands, 1.64 eV, is well under HSE06's, 3.65, but HSE06 can overstate the gaps of such compounds, so either may be the nearer.", "The remaining notes are on the crystal's structure and ground state.", "The magnetic order is undecided, since the lowest states are too close to rank with confidence."], "on_the_method": {"known_error": "We have no test on magnets or on crystals of molecules or on bands as narrow as its electrons' and holes', whose masses depend strongly on the functional, and whose real carriers often hop as small polarons."}}, "run_times": {"this_property": ["r²SCAN+rVV10 single point with band energies, 5 runs (57 atoms, 96 k-points, spin-polarised): from 36 s (bands at 1 k-point) to 98 s (bands at 320 k-points) on 16 vCPUs (AMD EPYC), summing to 5.6 min.", "BoltzTraP2, band interpolation and Boltzmann transport (57 atoms, 2 bands, 62 irreducible k-points): 2 s on 4 vCPUs (AMD EPYC).", "Together these used 89 vCPU-minutes."]}}